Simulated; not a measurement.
{"formula": "Ac2MnSbS6", "space_group": "P2_1/c", "property": "magnetic ground state among collinear orders", "method": {"name": "r²SCAN", "program": "dft", "known_error": "On metals of V to Ni other than oxides and halides in our tests, it told rightly whether a magnet has a net moment or is an antiferromagnet in 82 of 96, made strong magnets' net moments 14% too large on average, and gave moments to 13 of 22 that have no magnetic order."}, "notes": ["The moments are spins alone, and a site's is that within a sphere whose radius is about 0.4 of its atom's shortest bond.", "A label such as S1 counts that element's sites, in the structure's order.", "The values with spin–orbit coupling rest on a further run, with no atom moved and the spins started along c. All the others leave it out.", "The polarisation is averaged over about 0.1 eV.", "Moments that are too large can reverse the polarisation's sign, as they do in iron.", "In our tests r²SCAN made most magnetic metals' net moments too large, a few by over half. A weak moment can be several times too large, and even a large one may not be real.", "Without a U, r²SCAN can turn an insulating sulfide or selenide with moments into a metal, as r²SCAN did GaV₄S₈ in our tests, though most such metals had no gap in HSE06 either."], "caution": "Some of these results are doubtful; see the notes after them.", "values": {"magnetic_order": "ferromagnetic", "kind_of_order_is_decided_in_this_method": true, "net_moment_μB_per_formula_unit": 4.04, "magnetisation_T": 0.2, "site_moments_μB": {"Mn": 4.03, "Sb": -0.05, "S1": -0.04, "S3": -0.04}, "spin_polarisation_at_fermi_level_percent": 21, "with_spin_orbit": {"sizes_of_spin_moments_μB": {"Mn": 4.02}, "net_spin_moment_μB_per_formula_unit": 4.03}, "without_it_on_the_same_k_points": {"sizes_of_spin_moments_μB": {"Mn": 4.02}, "net_spin_moment_μB_per_formula_unit": 4.03}, "list_of_orders": [{"order": "parallel spins", "energy_meV_per_magnetic_atom": 0}, {"order": "spins opposed in none of the Mn–Mn pairs at 6.72 Å, all at 6.95 Å and none at 7.36 Å", "energy_meV_per_magnetic_atom": 32}, {"order": "spins opposed in all of the Mn–Mn pairs at 6.72 Å, half at 6.95 Å and all at 7.36 Å", "energy_meV_per_magnetic_atom": 37}, {"order": "spins opposed in none of the Mn–Mn pairs at 6.72 Å, 1/4 at 6.95 Å and half at 7.36 Å", "energy_meV_per_magnetic_atom": 48}]}, "structure": {"cell": {"a": 6.715, "b": 7.358, "c": 11.799, "beta": 124.31}, "sites": [["Mn", "2a", 0, 0, 0], ["Ac", "4e", 0.2183, 0.0923, 0.7493], ["Sb", "2d", 0.5, 0, 0.5], ["S", "4e", 0.1295, 0.1947, 0.4499], ["S", "4e", 0.2593, 0.6857, 0.4518], ["S", "4e", 0.3427, 0.0184, 0.2419]], "relaxed_in": "r²SCAN", "starting_structure": "a calculated one from the Alexandria database"}, "ground_state": {"method": "r²SCAN", "program": "dft", "energy_above_hull_meV_per_atom": 14}, "notes_on_the_results": {"notes": ["By their coarse meshes of k-points, the list's energies can be several meV off.", "This is the lowest state found from nine collinear starts. The list's distances and energies, per Mn, are from rougher runs with fewer k-points, on the structure relaxed from parallel spins. With the two compared states relaxed and with the full k-points, the best other state lies 27 meV per Mn higher. The list leaves out further states, from +50 up.", "The minority spin has a gap of 1.32 eV, with the Fermi level within 0.05 eV of its lower edge."]}}